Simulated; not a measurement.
{"formula": "ZnFe2(AsO4)2(OH)2", "space_group": "P2_1/c", "property": "magnetocrystalline anisotropy and orbital moments", "method": {"name": "r²SCAN with spin–orbit coupling, in the projected form, by second variation, without the spins' canting", "program": "dft", "known_error": "On insulators with first-row d³ or high-spin d⁵ ions in our tests, it missed the measured anisotropy by up to 0.35 meV per magnetic atom. On eight of those in the DFT code, second variation missed by up to 0.13 meV, which was half of that crystal's measured value, and gave the wrong sign for one with a tiny anisotropy. r²SCAN has no unique form for spins that can tilt. On 60 random magnets with small cells, in the DFT code but with older PAW data and coarser k-meshes, the spin–orbit part in its multicollinear form, which we trust less, differed from the projected form's by a median of 21%, and had the other sign for 6."}, "notes": ["In the calculated order, spins are opposed in all of the Fe–Fe pairs at 3.84 Å and in none at 5.15 Å. The real crystal's pattern can be another.", "The anisotropy is for 0 K, and includes the dipolar energy. We haven't tested the orbital moments against measurements.", "An element's sites are numbered as they come in the structure.", "The remaining notes are on the crystal's structure and ground state.", "In our tests on oxides, the gap in r²SCAN with a U missed measured ones by 0.5 eV on average, and was about as often too wide as too narrow.", "r²SCAN+U can choose the wrong magnetic order, or give one to a crystal that really has none."], "structure": {"cell": {"a": 6.67, "b": 7.648, "c": 9.798, "beta": 131.22}, "sites": [["Zn", "2a", 0, 0, 0], ["Fe", "4e", 0.4664, 0.1351, 0.738], ["H", "4e", 0.3834, 0.1227, 0.0417], ["As", "4e", 0.1064, 0.6244, 0.8652], ["O", "4e", 0.2062, 0.6158, 0.7453], ["O", "4e", 0.2123, 0.0561, 0.4925], ["O", "4e", 0.2293, 0.1346, 0.7893], ["O", "4e", 0.2236, 0.6911, 0.4917], ["O", "4e", 0.3868, 0.1167, 0.1431]], "relaxed_in": "r²SCAN+U (U = 2.5 eV on Fe)", "starting_structure": "a measured one from the Crystallography Open Database"}, "values": {"anisotropy_constant_MJ_per_m3": 0.1, "anisotropy_energy_meV_per_magnetic_atom": 0.062, "easy_axis": "[0.96 0 1]", "hard_axis": "b", "direction_is_clear_of_the_known_error": false, "orbital_moments_μB": {"spins along [0.96 0 1]": {"Fe": 0.015}, "spins along a": {"Fe": 0.014}}}, "ground_state": {"method": "r²SCAN+U", "program": "dft", "energy_above_hull_meV_per_atom": 0, "magnetic_order": "antiferromagnetic"}, "notes_on_the_results": {"notes": ["Spin–orbit coupling is added to the collinear state by second variation. In r²SCAN the spin moments within atomic spheres are Fe ±3.87, O1 ±0.04, O2 ±0.13, O3 ±0.11, O4 ±0.06 μB. This calculation leaves out the U, so its moments and gap differ from the ground state's. Without spin–orbit coupling, and on a rough k-mesh, the gap is about 2.2 eV.", "The easiest direction comes out as [0.96 0 1]. Spins along a cost 0.062 meV per magnetic atom more, and along b, the hardest, 0.113. The barrier between the first two is K = 0.105 MJ/m³. In our tests on insulators semilocal functionals have missed by as much as this K, so which direction is easiest is in some doubt.", "In meV per magnetic atom, the energy along a less that along [0.96 0 1] is made of +0.057 from spin–orbit coupling in second variation and +0.005 from the dipolar fields between the atoms (without a sample's shape). Half the change in each element's spin–orbit energy is Zn −0.001, Fe +0.044, H +0.000, As +0.012, O +0.002. That splits what two elements cause together equally between them, and would add up to the first part if second order were exact.", "Orbital moments are means over a site's atoms, projected on orthogonalised (Löwdin) atomic orbitals, in second variation, and positive where parallel to the atom's spin.", "The dipolar part is summed over the spin density of the run without spin–orbit coupling. It leaves out each atom's field on itself, taking an atom to be all the points that lie nearest to it. With touching spheres as the atoms, it would be +0.001 meV per magnetic atom, in place of +0.005.", "In its projected form, r²SCAN sees the spin density only along the direction that is being tested, so a tilt of the spins away from that direction has no exchange field. Symmetry lets the spins cant when they lie along some of these directions. The projected form leaves out the energy of that canting, which can exceed the whole anisotropy, and reverse its sign. Second variation in the multicollinear form, which includes canting but can also give an ion a false anisotropy, above all one of spin ½, would make the whole energy along a less that along [0.96 0 1] +0.147 meV per magnetic atom, in place of +0.062.", "The finest k-mesh has 144 points, with a smearing of 0.05 eV. The directions are compared by their free energies at that smearing. The PAW data and the cutoff, of 594 eV, are the defaults of the DFT code."]}, "run_times": {"this_property": ["r²SCAN single point (68 atoms, 18 k-points, spin-polarised): 27 s on 16 vCPUs (Intel Xeon).", "NumPy and SciPy, dipolar sum over the spin density: 43 s on 16 vCPUs (Intel Xeon).", "r²SCAN single point with force-theorem magnetic anisotropy, continued from the converged state, 3 runs (68 atoms, 18 k-points, spin-polarised): from 2.5 min to 12 min (144-point k-mesh for the non-self-consistent bands) on 16 vCPUs (Intel Xeon), summing to 24 min.", "Together these used 6.7 vCPU-hours."]}}